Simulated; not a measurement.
{"formula": "Zr3Rh4As4", "space_group": "Pm", "property": "plasma frequency and Fermi velocity", "method": {"name": "r²SCAN", "program": "The DFT code and BoltzTraP2 26.3.1", "known_error": "In our tests on 28 metals, its plasma frequencies missed the measured ones by 13% in the median and were mostly too high, most of all in the magnets Fe and FeSn, at 1.7 and 2.6 times the measured."}, "notes": ["BoltzTraP2 interpolated the bands from 301 irreducible k-points. The sums over the Fermi surface are at 300 K, without spin–orbit coupling. The plasma frequency is Drude's, unscreened. All electrons are taken to have one mean free path λ, which isn't calculated. Correlations that make electrons heavier are left out."], "structure": {"cell": {"a": 6.501, "b": 3.974, "c": 7.466, "beta": 90.98}, "sites": [["Zr", "1a", 0, 0, 0], ["Zr", "1a", 0.4893, 0, 0.8484], ["Zr", "1b", 0.5463, 0.5, 0.4785], ["Rh", "1a", 0.3952, 0, 0.2241], ["Rh", "1a", 0.8733, 0, 0.6175], ["Rh", "1b", 0.1894, 0.5, 0.731], ["Rh", "1b", 0.6767, 0.5, 0.1064], ["As", "1a", 0.2402, 0, 0.529], ["As", "1a", 0.776, 0, 0.2986], ["As", "1b", 0.2797, 0.5, 0.0641], ["As", "1b", 0.7932, 0.5, 0.7897]], "relaxed_in": "r²SCAN", "starting_structure": "a calculated one from the Open Quantum Materials Database"}, "values": {"plasma_frequency_eV": 1.89, "rms_fermi_velocity_1e5_m_per_s": 1.9, "resistivity_times_mean_free_path_1e-16_ohm_m2": 28.9, "lowest_plasma_frequency_eV": 1.39, "highest_plasma_frequency_eV": 2.42, "resistivity_times_mean_free_path_along_best_axis_1e-16_ohm_m2": 19.6, "resistivity_times_mean_free_path_along_worst_axis_1e-16_ohm_m2": 46.0}, "ground_state": {"method": "r²SCAN", "program": "dft", "energy_above_hull_meV_per_atom": 89, "magnetic_order": "none"}, "notes_on_the_results": {"notes": ["The plasma frequency is 2.42 eV along b, 1.72 at 22° from [10−1] and 1.39 at 14° from [101], with a root mean square of 1.89. On their own k-mesh, these sums have 0.67 states per eV and atom at the Fermi level.", "The resistivity times λ is 19.6 × 10⁻¹⁶ Ω m² along b, 32.2 at 24° from [10−1] and 46.0 at 16° from [101], with a harmonic mean of 28.9."]}, "run_times": {"this_property": ["r²SCAN single point with band energies, 3 runs (11 atoms, 224 k-points): from 25 s (bands at 110 k-points) to 63 s (bands at 320 k-points) on 16 vCPUs (Intel Xeon), summing to 2.1 min.", "BoltzTraP2, band interpolation and Boltzmann transport, 2 runs (11 atoms, 5 bands): 4 s (110 irreducible k-points) and 4 s (301 irreducible k-points) on 4 vCPUs (AMD EPYC).", "Together these used 34 vCPU-minutes."]}}